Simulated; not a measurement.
{"formula": "Hg2ZnSe3", "space_group": "Cc", "property": "surface energy and work function", "of": {"face": "(0 1 0)", "termination": "Se, with HgZnSe at 0.15 Å beneath it as cut"}, "method": {"name": "r²SCAN+rVV10 on a slab", "program": "dft", "known_error": "In our r²SCAN tests, work functions were 0.2 eV too low on average and up to 0.7 (37 faces of 16 crystals), and five elements' mean surface energies within 21% of measurement; compounds' are untested."}, "notes": ["The surface stress is rough: in our test on one face of a metal, it went from 0.8 to 1.9 N/m with the mesh and the thickness.", "The cut breaks 4.0 Hg–Se (2.66 Å) and 4.0 Zn–Se (2.45 Å) bonds per nm², for the two new faces together.", "The slab is bare and stoichiometric. A learned potential (PET-OMat) chose its cut and starting positions, from which r²SCAN+rVV10 relaxed it. A reconstruction may have been missed, and no other thickness was tried.", "The values leave out spin–orbit coupling."], "caution": "Some of these results are doubtful; see the notes after them.", "values": {"surface_energy_J_per_m2": 0.4, "work_function_eV": null, "tensile_surface_stress_averaged_over_directions_N_per_m": 0.5, "outer_atoms_move_out_from_slab_middle_A": {"Se": 0.17}}, "structure": {"cell": {"a": 7.29, "b": 12.711, "c": 7.276, "beta": 109.05}, "sites": [["Hg", "4a", 0, 0.0847, 0], ["Hg", "4a", 0.0058, 0.2569, 0.5009], ["Zn", "4a", 0.0007, 0.4203, -0.0008], ["Se", "4a", 0.1147, 0.4287, 0.3566], ["Se", "4a", 0.1213, 0.2623, 0.8863], ["Se", "4a", 0.1468, 0.0852, 0.3861]], "relaxed_in": "r²SCAN+rVV10", "starting_structure": "a calculated one from the Alexandria database", "slab": {"atoms": 24, "thickness_A": 12.7, "surface_cell": {"a": 7.28, "b": 7.29, "gamma": 109.1}}}, "ground_state": {"method": "r²SCAN+rVV10", "program": "dft", "energy_above_hull_meV_per_atom": 23, "magnetic_order": "none"}, "notes_on_the_results": {"notes": ["The crystal has next to no gap, but the slab has one of 0.86 eV, and its Fermi level is taken at the middle of that. So its levels are unreliable, and aren't given as values.", "Another cut of this face gives 0.37 J/m², as the mean of its two sides.", "The remaining notes are on the crystal's structure and ground state.", "The ground state's bands, in r²SCAN+rVV10, touch or overlap only slightly, and that functional can close a real gap."]}, "run_times": {"this_property": ["The learned potential PET-OMat, first guess at the structure, which DFT may not use (12 atoms): 11 s on 4 vCPUs (AMD EPYC).", "The learned potential PET-OMat, screening and relaxations of candidate slabs, 3 runs (at most 112 atoms): from 65 s (1 face) to 6.3 min (14 faces) on 16 vCPUs, summing to 8.8 min.", "r²SCAN+rVV10 relaxation in a fixed cell (24 atoms, 25 k-points, cell with vacuum, 6 steps): 6 s on one H100 GPU.", "r²SCAN+rVV10 relaxation in a fixed cell (24 atoms, 25 k-points, cell with vacuum, 8 steps): 4.1 min on 4 vCPUs (AMD EPYC 9R45).", "r²SCAN+rVV10 single point, 3 runs: from 3.8 min (12 atoms, 704 k-points) to 4.6 min (24 atoms, 64 k-points, cell with vacuum) on 4 vCPUs, summing to 13 min.", "r²SCAN+rVV10 single point with band energies (24 atoms, 64 k-points, bands at 20 k-points, cell with vacuum): 2.3 min on 16 vCPUs (AMD EPYC).", "r²SCAN+rVV10 single point with band energies, 5 runs (cell with vacuum): from 63 s (24 atoms, 64 k-points, bands at 20 k-points) to 6.8 min (48 atoms, 40 k-points, bands at 17 k-points) on 16 vCPUs, summing to 14 min.", "r²SCAN+rVV10 relaxation in a fixed cell, 4 runs (cell with vacuum): from 60 s (24 atoms, 25 k-points, 8 steps) to 8.4 min (48 atoms, 15 k-points, 19 steps) on 16 vCPUs, summing to 14 min.", "r²SCAN+rVV10 single point, 7 runs: from 55 s (24 atoms, 64 k-points, cell with vacuum) to 5.0 min (24 atoms, 400 k-points) on 16 vCPUs, summing to 17 min.", "Together these used 16 vCPU-hours and 6 s of an H100.", "These runs were for 6 cuts of its faces together."]}}